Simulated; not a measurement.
{"subject": "A step of wet etching: the Si–Ge bond of Si(GeH₃)(OH)₂–GeH₃, attacked in water by HF₂⁻, with 2 further water molecules", "context": "The cluster is a free molecule that stands for one site of SiGe, with no lattice to hold it. The etchant is met in buffered and dilute HF. Clusters and etchants are crossed systematically, so this needn't be a workable etch, and one step's rate isn't a film's etch rate.", "cluster_smiles": "O[Si:1](O)([GeH3])[GeH3:2]", "etchant_smiles": "[F-:3].F", "numbered_atoms": "1 is the centre, 2 leaves it, and 3 or an atom like it attacks. Protons on N, O, S and halogens are free to move, so the names are of the starting forms.", "total_charge": -1, "method": {"search": "A learned potential (OrbMol-v2), with a correction for the solvent that we fitted to DFT, searched at random for the complexes, intermediates and saddles, with protons passing directly or by way of the other molecules. It kept only paths on which the named etchant breaks the named bond, though a water may bind the centre too, and which leave the cluster's other bonds whole. So an attack by another of the molecules, on another bond or on a capping group may be faster. Most of that search ran on a quicker network that we taught to copy the potential, which then refined the lowest. All structures are closed shells, so no path by way of radicals, or of the solid's own electrons and holes, was searched.", "structures_and_vibrations": "B3LYP-D4 in PySCF, in a C-PCM continuum of water with SMD's radii (but at least 2 Å for metals), then converged the lowest candidates, followed each saddle downhill to both its ends by relaxations in short steps, and gave the vibrations, by differences of its forces. Its basis is def2-SVP on H to F, and def2-TZVP on heavier atoms without the main groups' f functions, with diffuse functions on N, chalcogens and halogens. Every structure, vibration and energy here is from DFT or beyond. ", "energies": "Final energies are single points by PySCF, in the def2-TZVPD basis with density fitting, in SMD's continuum of water at 25 °C, with SMD18's radii for Br and I and at least 2 Å for each metal. Elements past Kr have def2's scalar-relativistic core potentials, and there is no other relativity, no spin–orbit coupling and no counterpoise correction. The second continuum is C-PCM, with 1.2 times the van der Waals radii (1.32 Å for H, and at least 2.4 Å for metals) and no surface tensions. The values in a vacuum are on the same structures. There most ions with two or more negative charges don't bind their last electrons, which only the basis holds in. CCSD(T) is a composite estimate of its basis limit in a vacuum, with ωB97M-V's solvation energy added: Hartree–Fock in quadruple zeta, MP2's correlation extrapolated from triple and quadruple zeta (both by PySCF), and Psi4's DLPNO-CCSD(T) less its local MP2 in triple zeta, with its normal cut-offs, but for a tight one on pairs and looser ones on triples. The bases are jun-cc-pV(n+d)Z for H, B to F and Al to Cl, cc-pwCVnZ for the d block, and aug-cc-pwCVnZ less its highest diffuse shell for the heavier p block, with core potentials from Cu on. The d block's outer cores and the heavier p block's d shells are correlated, and other cores are frozen. On 14 small reactions of ours, the local approximation was 0.014 eV (0.6% of their mean size) from canonical CCSD(T) on average, and at most 0.04 eV (3%), and bound every complex a little too weakly.", "charges_and_bond_orders": "Charges, Wiberg's bond orders (both in intrinsic atomic orbitals) and frontier levels are ωB97M-V's in SMD. Atoms are numbered by their lines in that point's own structure, and angles are in degrees.", "free_energies": "A free energy adds to each method's energy the zero-point and thermal terms of a rigid rotor and harmonic oscillator, with Grimme's free-rotor entropy for soft modes, at 1 mol/L. Each state is the lowest arrangement that was found for it, with no symmetry number or entropy of conformers, so values are for one bond. Changes of conformer and of hydrogen bonds, the moves of protons away from an intermediate's centre or within the reactants' and products' complexes, and a metal's uptake of water are all taken to be fast.", "barriers_and_rates": "The barrier is the largest rise in free energy along the path, from the separate reactants, their complex, or any intermediate that is reached before that rise's top. B3LYP-D4, with estimated thermal terms, judges which minima off the path are so reached. But where such a minimum seemed deep enough to raise the barrier, and its way in lay within about 30 kJ/mol of that top, ωB97M-V at 25 °C settles it for all methods. Every method's barrier is along the path that is lowest by ωB97M-V, which needn't be its own lowest. Rates are Eyring's, with no tunnelling or recrossing. The continuum is that of pure water at 25 °C at every temperature, which is a rough stand-in for a hot or concentrated bath, and its own entropy is counted in the energy. Bringing molecules together costs a gas's entropy here, so a barrier from the separate reactants probably grows too fast with temperature, by roughly 15 kJ/mol in 100 K, and these rates give no reliable activation energy."}, "known_errors": "These calculations missed their check against measurements, in every method. On 31 measured rates of molecules in water, ωB97M-V's barriers are 13 kJ/mol (17%) off on average, which is over a hundredfold in rate. It orders 49 of 53 clearly different pairs of molecules' rates rightly, but its differences are about as far off as the measured ones are large. Against 19 etch rates of Si, Ge and their compounds, each taken as one site's barrier, it's 27 kJ/mol (30%) off, and orders only 16 of 21 clear pairs rightly, so it doesn't predict selectivities. Its 22 activation energies are 30 kJ/mol (51%) too low on average. No molecule tested an oxidation, fluoride's attack on Si, or any bond of Si or Ge but Si–O, and nothing tested HfO₂, ZrO₂, a low-k film or any III–V compound but AlN. For bonds of Ge, ωB97M-V rightly makes SiGe slower than Si in TMAH, but with a barrier 40 kJ/mol (46%) too high. That of Ge in H₂O₂ is 57 (83%) too high, which wrongly makes it slower than Si there, though it really etches far faster. In our own tests, three new searches in place of the one, with an earlier and less thorough way of following them up, moved 102 barriers by 4 kJ/mol (6%) on average, 13 of them by over 10, and by at most 26. Converging and vibrating the structures again in a triple-zeta basis on every atom moved 21 smaller cases' barriers by 1.2 kJ/mol (1.4%) on average, and by at most 4. The forces leave out the grid's response. Adding it, on a finer grid, moved 34 structures' free energies by 0.3 kJ/mol on average (0.4% of a typical barrier), and by at most 3.", "separate_reactants": {"about": "The zero of every level is the cluster alone at 1 mol/L, and the etchant together with its waters at 1 mol/L, each in the continuum. The etchant's waters are arranged as in a further search, for forms with fewer hydrogen bonds, whose softer vibrations lower the free energy. ", "cluster": {"centre": "Si2", "centre's_charge": 1.14, "centre's_neighbours": [{"atoms": "Si2–Ge5", "group": "GeH₃, which leaves", "length_ang": 2.399, "bond_order": 0.91, "charge": 0.15}, {"atoms": "Si2–O1", "group": "OH", "length_ang": 1.664, "bond_order": 0.75, "charge": -0.91, "hydrogen_bonds_accepted": 0, "angle_from_the_leaving_atom": 110}, {"atoms": "Si2–O3", "group": "OH", "length_ang": 1.664, "bond_order": 0.75, "charge": -0.91, "hydrogen_bonds_accepted": 0, "angle_from_the_leaving_atom": 110}, {"atoms": "Si2–Ge4", "group": "GeH₃", "length_ang": 2.386, "bond_order": 0.94, "charge": 0.19, "angle_from_the_leaving_atom": 115}], "highest_filled_eV": -9.09, "lowest_empty_eV": 0.843}, "etchant_with_its_waters": {"molecules": "HF₂⁻ + 2 H₂O", "highest_filled_eV": -11.267, "imaginary_modes_counted_as_real_per_cm": ["16i", "4i"]}}, "mechanism": "associative: the centre takes a new group, and the bond breaks afterwards", "lowest_path_found": [{"point": "the reactants' complex", "molecules": "Ge₂SiH₈O₂ + HF₂⁻ + 2 H₂O", "free_energy_at_25_C_kJ_per_mol": {"ωB97M-V": 25.0, "PBE0-D3(BJ)": 19.7, "r²SCAN-D4": 14.3, "LC-ωPBE-D3(BJ)": 28.7, "ωB97M-V in C-PCM": 20.3}, "energy_without_thermal_terms_by_ωB97M-V_kJ_per_mol": -48.2, "centre": "Si2", "centre's_charge": 1.14, "centre's_neighbours": [{"atoms": "Si2–Ge5", "group": "GeH₃, which leaves", "length_ang": 2.399, "bond_order": 0.91, "charge": 0.15}, {"atoms": "Si2–O1", "group": "OH", "length_ang": 1.652, "bond_order": 0.77, "charge": -0.93, "hydrogen_bonds_accepted": 0, "angle_from_the_leaving_atom": 112}, {"atoms": "Si2–O3", "group": "OH", "length_ang": 1.66, "bond_order": 0.76, "charge": -0.91, "hydrogen_bonds_accepted": 1, "angle_from_the_leaving_atom": 104}, {"atoms": "Si2–Ge4", "group": "GeH₃", "length_ang": 2.396, "bond_order": 0.92, "charge": 0.17, "angle_from_the_leaving_atom": 113}]}, {"point": "saddle 1", "what": "Between the two ends of its descents, Si2–F6 forms.", "unstable_mode_per_cm": "92i", "that_mode_mostly_changes": ["Si2–F6"], "free_energy_at_25_C_kJ_per_mol": {"ωB97M-V": 56.1, "PBE0-D3(BJ)": 60.6, "r²SCAN-D4": 51.4, "LC-ωPBE-D3(BJ)": 63.4, "ωB97M-V in C-PCM": 53.6}, "energy_without_thermal_terms_by_ωB97M-V_kJ_per_mol": -16.8, "centre": "Si2", "centre's_charge": 1.17, "centre's_neighbours": [{"atoms": "Si2–Ge5", "group": "GeH₃, which leaves", "length_ang": 2.39, "bond_order": 0.91, "charge": 0.16}, {"atoms": "Si2–O1", "group": "OH", "length_ang": 1.686, "bond_order": 0.69, "charge": -0.88, "hydrogen_bonds_accepted": 1, "angle_from_the_leaving_atom": 114}, {"atoms": "Si2–O3", "group": "OH", "length_ang": 1.698, "bond_order": 0.68, "charge": -0.93, "hydrogen_bonds_accepted": 0, "angle_from_the_leaving_atom": 105}, {"atoms": "Si2–Ge4", "group": "GeH₃", "length_ang": 2.387, "bond_order": 0.91, "charge": 0.17, "angle_from_the_leaving_atom": 118}, {"atoms": "Si2–F6", "group": "F", "length_ang": 2.284, "bond_order": 0.17, "charge": -0.69, "hydrogen_bonds_accepted": 1, "angle_from_the_leaving_atom": 78}]}, {"point": "intermediate 1", "what": "an adduct", "molecules": "Ge₂SiH₈O₂F⁻ + HF + 2 H₂O", "free_energy_at_25_C_kJ_per_mol": {"ωB97M-V": 37.5, "PBE0-D3(BJ)": 42.3, "r²SCAN-D4": 33.7, "LC-ωPBE-D3(BJ)": 46.3, "ωB97M-V in C-PCM": 28.3}, "energy_without_thermal_terms_by_ωB97M-V_kJ_per_mol": -37.8, "centre": "Si2", "centre's_charge": 1.22, "centre's_neighbours": [{"atoms": "Si2–Ge5", "group": "GeH₃, which leaves", "length_ang": 2.403, "bond_order": 0.89, "charge": 0.14}, {"atoms": "Si2–O1", "group": "OH", "length_ang": 1.797, "bond_order": 0.53, "charge": -0.85, "hydrogen_bonds_accepted": 1, "angle_from_the_leaving_atom": 92}, {"atoms": "Si2–O3", "group": "OH", "length_ang": 1.708, "bond_order": 0.67, "charge": -0.87, "hydrogen_bonds_accepted": 1, "angle_from_the_leaving_atom": 119}, {"atoms": "Si2–Ge4", "group": "GeH₃", "length_ang": 2.408, "bond_order": 0.88, "charge": 0.12, "angle_from_the_leaving_atom": 122}, {"atoms": "Si2–F6", "group": "F", "length_ang": 1.795, "bond_order": 0.41, "charge": -0.67, "hydrogen_bonds_accepted": 0, "angle_from_the_leaving_atom": 87}]}, {"point": "saddle 2", "what": "Between the two ends of its descents, Si2–Ge5 breaks.", "unstable_mode_per_cm": "57i", "that_mode_mostly_changes": ["Si2–Ge5"], "free_energy_at_25_C_kJ_per_mol": {"ωB97M-V": 45.2, "PBE0-D3(BJ)": 50.0, "r²SCAN-D4": 41.5, "LC-ωPBE-D3(BJ)": 69.7, "ωB97M-V in C-PCM": 34.5}, "energy_without_thermal_terms_by_ωB97M-V_kJ_per_mol": -27.5, "centre": "Si2", "centre's_charge": 1.5, "centre's_neighbours": [{"atoms": "Si2–Ge5", "group": "GeH₃, which leaves", "length_ang": 3.152, "bond_order": 0.27, "charge": -0.33}, {"atoms": "Si2–O1", "group": "OH", "length_ang": 1.667, "bond_order": 0.71, "charge": -0.87, "hydrogen_bonds_accepted": 1, "angle_from_the_leaving_atom": 83}, {"atoms": "Si2–O3", "group": "OH", "length_ang": 1.667, "bond_order": 0.71, "charge": -0.87, "hydrogen_bonds_accepted": 1, "angle_from_the_leaving_atom": 83}, {"atoms": "Si2–Ge4", "group": "GeH₃", "length_ang": 2.375, "bond_order": 0.91, "charge": 0.17, "angle_from_the_leaving_atom": 81}, {"atoms": "Si2–F7", "group": "F", "length_ang": 1.654, "bond_order": 0.55, "charge": -0.62, "hydrogen_bonds_accepted": 0, "angle_from_the_leaving_atom": 177}]}, {"point": "intermediate 2", "what": "an intermediate with the bond broken and a new group on the centre", "molecules": "GeSiH₅O₂F + GeH₃⁻ + HF + 2 H₂O", "free_energy_at_25_C_kJ_per_mol": {"ωB97M-V": 21.5, "PBE0-D3(BJ)": 24.2, "r²SCAN-D4": 10.3, "LC-ωPBE-D3(BJ)": 48.1, "ωB97M-V in C-PCM": 14.7}, "energy_without_thermal_terms_by_ωB97M-V_kJ_per_mol": -44.2, "centre": "Si2", "centre's_charge": 1.61, "centre's_neighbours": [{"atoms": "Si2–Ge5", "group": "GeH₃, which leaves", "length_ang": 4.298, "bond_order": 0, "charge": -0.35}, {"atoms": "Si2–O1", "group": "OH", "length_ang": 1.633, "bond_order": 0.78, "charge": -0.93, "hydrogen_bonds_accepted": 0, "angle_from_the_leaving_atom": 76}, {"atoms": "Si2–O3", "group": "OH", "length_ang": 1.634, "bond_order": 0.78, "charge": -0.9, "hydrogen_bonds_accepted": 1, "angle_from_the_leaving_atom": 42}, {"atoms": "Si2–Ge4", "group": "GeH₃", "length_ang": 2.377, "bond_order": 0.91, "charge": 0.15, "angle_from_the_leaving_atom": 145}, {"atoms": "Si2–F7", "group": "F", "length_ang": 1.627, "bond_order": 0.6, "charge": -0.59, "hydrogen_bonds_accepted": 0, "angle_from_the_leaving_atom": 101}]}, {"point": "saddle 3", "what": "Between the two ends of its descents, H10 moves from O8 to O1, H18 moves from O1 to Ge5 and H20 moves from F6 to O8.", "unstable_mode_per_cm": "1306i", "that_mode_mostly_changes": ["O1–H18", "Ge5–H18"], "free_energy_at_25_C_kJ_per_mol": {"ωB97M-V": 32.1, "PBE0-D3(BJ)": 30.4, "r²SCAN-D4": 11.5, "LC-ωPBE-D3(BJ)": 51.3, "ωB97M-V in C-PCM": 24.1}, "energy_without_thermal_terms_by_ωB97M-V_kJ_per_mol": -24.7, "centre": "Si2", "centre's_charge": 1.59, "centre's_neighbours": [{"atoms": "Si2–Ge5", "group": "GeH₃, which leaves", "length_ang": 4.118, "bond_order": 0, "charge": -0.11}, {"atoms": "Si2–O1", "group": "OH", "length_ang": 1.614, "bond_order": 0.84, "charge": -0.98, "hydrogen_bonds_accepted": 1, "angle_from_the_leaving_atom": 41}, {"atoms": "Si2–O3", "group": "OH", "length_ang": 1.635, "bond_order": 0.79, "charge": -0.94, "hydrogen_bonds_accepted": 0, "angle_from_the_leaving_atom": 78}, {"atoms": "Si2–Ge4", "group": "GeH₃", "length_ang": 2.378, "bond_order": 0.9, "charge": 0.14, "angle_from_the_leaving_atom": 111}, {"atoms": "Si2–F7", "group": "F", "length_ang": 1.641, "bond_order": 0.58, "charge": -0.6, "hydrogen_bonds_accepted": 0, "angle_from_the_leaving_atom": 139}], "other_changing_bonds": [{"atoms": "O1–H18", "length_ang": 1.248, "bond_order": 0.38}, {"atoms": "Ge5–H18", "length_ang": 1.848, "bond_order": 0.55}, {"atoms": "F6–H20", "length_ang": 1.037, "bond_order": 0.52}, {"atoms": "O8–H20", "length_ang": 1.363, "bond_order": 0.3}]}, {"point": "the products' complex", "molecules": "GeSiH₅O₂F + GeH₄ + F⁻ + 2 H₂O", "free_energy_at_25_C_kJ_per_mol": {"ωB97M-V": -86.2, "PBE0-D3(BJ)": -70.2, "r²SCAN-D4": -87.4, "LC-ωPBE-D3(BJ)": -74.7, "ωB97M-V in C-PCM": -82.6}, "energy_without_thermal_terms_by_ωB97M-V_kJ_per_mol": -150.5, "centre": "Si2", "centre's_charge": 1.61, "centre's_neighbours": [{"atoms": "Si2–Ge5", "group": "GeH₄, which leaves", "length_ang": 4.296, "bond_order": 0, "charge": 0.38}, {"atoms": "Si2–O1", "group": "OH", "length_ang": 1.629, "bond_order": 0.8, "charge": -0.94, "hydrogen_bonds_accepted": 0}, {"atoms": "Si2–O3", "group": "OH", "length_ang": 1.619, "bond_order": 0.83, "charge": -0.96, "hydrogen_bonds_accepted": 0}, {"atoms": "Si2–Ge4", "group": "GeH₃", "length_ang": 2.376, "bond_order": 0.91, "charge": 0.14}, {"atoms": "Si2–F6", "group": "F", "length_ang": 1.638, "bond_order": 0.58, "charge": -0.6, "hydrogen_bonds_accepted": 0}]}], "barrier": {"at_25_C_kJ_per_mol": {"ωB97M-V": 56.1, "PBE0-D3(BJ)": 60.6, "r²SCAN-D4": 51.4, "LC-ωPBE-D3(BJ)": 69.7, "ωB97M-V in C-PCM": 53.6}, "range_over_the_methods_kJ_per_mol": 18.3, "that_range_as_percent_of_ωB97M-V's_barrier": 33, "by_ωB97M-V_it_runs": "from the separate reactants to saddle 1", "its_parts_by_ωB97M-V_kJ_per_mol": {"energy_in_a_vacuum": -89.3, "the_continuum": 72.5, "zero_point_energy": 10.8, "thermal_enthalpy": -4.4, "minus_T_times_entropy": 66.5}, "the_same_rise_by_the_structures'_B3LYP-D4_kJ_per_mol": 64.7}, "rates": [{"celsius": 25, "barrier_by_ωB97M-V_kJ_per_mol": 56.1, "log10_of_the_rate_per_second_with_1_mol_per_L_of_etchant": {"ωB97M-V": 3.0, "PBE0-D3(BJ)": 2.2, "r²SCAN-D4": 3.8, "LC-ωPBE-D3(BJ)": 0.6, "ωB97M-V in C-PCM": 3.4}, "log10_of_the_dilute_rate_constant_from_the_separate_reactants_by_ωB97M-V_L_per_mol_s": 3.0}, {"celsius": 80, "barrier_by_ωB97M-V_kJ_per_mol": 68.2, "log10_of_the_rate_per_second_with_1_mol_per_L_of_etchant": {"ωB97M-V": 2.8, "PBE0-D3(BJ)": 2.1, "r²SCAN-D4": 3.5, "LC-ωPBE-D3(BJ)": 0.8, "ωB97M-V in C-PCM": 3.2}}], "net_reaction": {"about": "That bond's reaction with the neutral reagent, between separate molecules in the continuum with no explicit water, each at 1 mol/L but for water, which is pure. Against eight measured equilibria, ωB97M-V's net reactions are 28 kJ/mol (109%) too favourable for the four in which HF replaces a borate's OH, and 6 (47%) off on average for the rest. Against the NBS tables (Wagman et al., J. Phys. Chem. Ref. Data 11, Suppl. 2, 1982), ωB97M-V in SMD hydrates a lone HF 14 kJ/mol (43%) too weakly, and a water 4 kJ/mol (16%) too strongly, which by itself makes the side with HF too high.", "smiles": "F + O[Si](O)([GeH3])[GeH3] >> O[Si](O)(F)[GeH3] + [GeH4]", "free_energy_at_25_C_kJ_per_mol": {"ωB97M-V": -146.1, "PBE0-D3(BJ)": -128.3, "r²SCAN-D4": -145.7, "LC-ωPBE-D3(BJ)": -135.7, "CCSD(T)": -141.7, "ωB97M-V in C-PCM": -146.4}, "energy_without_thermal_terms_by_ωB97M-V_kJ_per_mol": -138.9}, "other_saddles_or_held_points": {"about": "These are the structures' own B3LYP-D4 energies, with no thermal terms, above the reactants' complex. None is on the paths above.", "list": [{"between": ["intermediate 1", "an adduct"], "is_a_saddle": true, "energy_kJ_per_mol": 33.3, "changing_bonds_ang": ["O–H 1.23", "F–H 1.12"]}, {"between": ["the reactants' complex", "an adduct"], "is_a_saddle": true, "energy_kJ_per_mol": 67.6, "changing_bonds_ang": ["O–H 1.43", "Si–F 2.53", "F–H 1.65", "F–H 1.01"]}]}, "starts_in_the_search": 9372, "series": ["Si–GeH₃, with OH or GeH₃ on the centre, in which what changes is the number of GeH₃ groups on the centre", "Si(GeH₃)–GeH₃, with H or OH on the centre, in which what changes is the number of OH groups on the centre", "Si(GeH₃)–GeH₃, with OH or F on the centre, in which what changes is the number of F groups on the centre", "M(OH)₂ with two M′H₃ groups, one of which leaves, in which what changes is the elements M and M′", "Si(GeH₃)(OH)₂–GeH₃ with each etchant"], "structures_ang": {"the separate cluster": ["O -1.335 -1.035 1.150", "Si -0.541 0.064 0.185", "O -1.574 1.255 -0.349", "Ge 1.015 1.164 1.622", "Ge 0.428 -1.064 -1.697", "H -1.884 -1.717 0.731", "H -2.167 1.060 -1.092", "H 0.290 1.842 2.804", "H 2.030 0.153 2.190", "H 1.793 2.245 0.845", "H 1.190 -0.071 -2.600", "H 1.421 -2.152 -1.238", "H -0.665 -1.744 -2.552"], "the reactants' complex": ["O -1.115 0.184 -1.127", "Si 0.019 0.963 -0.212", "O 0.407 0.059 1.125", "Ge -0.948 3.072 0.386", "Ge 2.097 1.202 -1.386", "F -2.431 -2.610 1.222", "F -1.576 -0.887 2.465", "O -0.912 -2.503 -1.026", "O 1.587 -2.331 0.254", "H -1.044 -0.812 -1.180", "H -0.352 -0.275 1.689", "H -2.227 2.887 1.234", "H -1.328 3.890 -0.868", "H 0.047 3.918 1.210", "H 2.696 -0.175 -1.759", "H 1.908 1.999 -2.696", "H 3.147 1.952 -0.536", "H -2.029 -1.784 1.826", "H -0.002 -2.573 -0.657", "H -1.495 -2.629 -0.244", "H 2.274 -2.059 -0.374", "H 1.276 -1.488 0.655"], "saddle 1": ["O 1.105 -0.878 -0.964", "Si -0.477 -1.147 -0.447", "O -0.354 -2.795 -0.057", "Ge -1.087 -0.302 1.701", "Ge -2.097 -1.039 -2.201", "F -0.544 1.092 -0.887", "F 2.696 2.137 1.318", "O 0.656 2.904 0.329", "O 2.990 -0.635 1.120", "H 1.192 0.031 -1.298", "H -0.158 -3.401 -0.789", "H -2.398 0.513 1.629", "H -0.007 0.634 2.286", "H -1.319 -1.422 2.747", "H -3.342 -0.225 -1.779", "H -1.530 -0.367 -3.473", "H -2.616 -2.437 -2.633", "H 1.799 2.458 0.895", "H 0.154 2.153 -0.156", "H 0.060 3.214 1.028", "H 2.360 -0.819 0.391", "H 2.918 0.333 1.241"], "intermediate 1": ["O -1.162 -0.172 0.116", "Si 0.236 0.442 -0.830", "O 0.741 1.404 0.488", "Ge 1.254 -1.723 -1.099", "Ge -1.206 1.392 -2.501", "F 1.610 1.095 -1.783", "F -2.812 1.324 0.989", "O -0.461 -1.824 2.233", "O 1.190 0.244 2.916", "H -0.941 -0.803 0.845", "H 1.526 1.931 0.273", "H 0.453 -2.929 -0.541", "H 1.527 -2.049 -2.591", "H 2.643 -1.781 -0.410", "H -0.908 0.793 -3.900", "H -0.976 2.918 -2.657", "H -2.729 1.206 -2.277", "H -2.089 0.679 0.605", "H 0.178 -1.153 2.581", "H 0.091 -2.530 1.864", "H 1.018 0.727 2.069", "H 0.817 0.808 3.611"], "saddle 2": ["O -0.141 1.230 -0.419", "Si 0.723 -0.196 -0.401", "O 0.008 -1.459 0.420", "Ge 3.085 -0.145 -0.648", "Ge 1.492 0.742 2.508", "F -3.312 0.962 -3.379", "F 0.237 -0.691 -1.903", "O -2.836 0.814 -1.000", "O -2.726 -1.752 -0.082", "H -2.886 -0.130 -0.696", "H -2.857 -2.420 -0.772", "H 3.557 -0.565 -2.065", "H 3.733 -1.100 0.373", "H 3.604 1.281 -0.375", "H 1.058 -0.175 3.737", "H 2.995 0.970 2.968", "H 0.908 2.107 3.087", "H -0.034 1.769 0.381", "H -1.902 1.070 -0.823", "H -3.101 0.891 -2.392", "H 0.154 -1.443 1.380", "H -1.759 -1.761 0.101"], "intermediate 2": ["O 0.940 -2.016 -0.222", "Si -0.572 -1.713 -0.758", "O -1.300 -0.480 0.030", "Ge -0.740 -1.332 -3.099", "Ge -0.417 0.158 3.108", "F 2.658 0.009 -0.290", "F -1.352 -3.093 -0.393", "O -0.690 2.085 -0.849", "O 1.556 1.922 0.588", "H 1.607 -1.286 -0.245", "H -1.099 -0.333 1.022", "H -0.265 -2.572 -3.881", "H 0.146 -0.134 -3.490", "H -2.195 -1.021 -3.499", "H 0.770 1.247 3.087", "H -1.192 0.866 4.312", "H 0.387 -0.868 4.029", "H 1.253 1.696 1.495", "H 0.716 2.055 0.059", "H -1.051 1.209 -0.583", "H 2.170 0.868 0.105", "H -1.331 2.735 -0.526"], "saddle 3": ["O 0.309 0.644 -0.834", "Si 0.555 -0.914 -1.179", "O 0.299 -1.915 0.088", "Ge 2.700 -1.406 -2.081", "Ge 0.880 1.631 2.042", "F -3.420 0.142 0.373", "F -0.544 -1.307 -2.333", "O -2.125 1.597 -1.027", "O -1.548 -1.176 1.892", "H -1.177 1.252 -1.009", "H -2.253 -0.716 1.387", "H 2.866 -2.908 -2.391", "H 3.801 -1.005 -1.076", "H 2.946 -0.622 -3.387", "H -0.028 0.937 3.139", "H 2.293 1.386 2.697", "H 0.652 3.138 2.444", "H 0.579 1.058 0.311", "H -2.412 1.544 -1.953", "H -2.878 0.767 -0.252", "H -0.395 -1.662 0.762", "H -1.101 -0.465 2.387"], "the products' complex": ["O 0.712 1.227 -1.507", "Si -0.374 2.012 -0.580", "O -0.251 1.683 1.001", "Ge -2.590 1.699 -1.376", "Ge -0.596 -2.278 -0.471", "F -0.062 3.608 -0.775", "F 1.748 0.578 2.003", "O 2.622 -0.170 -0.306", "O 1.219 -1.769 3.055", "H 0.789 -2.768 -0.007", "H 0.571 1.242 1.419", "H -3.594 2.514 -0.535", "H -2.712 2.160 -2.843", "H -2.995 0.215 -1.304", "H -1.581 -3.461 -0.454", "H -0.490 -1.721 -1.900", "H -1.094 -1.181 0.480", "H 1.441 0.677 -1.092", "H 2.359 0.065 0.630", "H 2.440 -1.119 -0.388", "H 1.030 -2.336 2.293", "H 1.408 -0.878 2.657"]}, "run_times": ["search by a learned potential (OrbMol-v2) plus a model of solvation, 3 runs (9 to 22 atoms): 92 to 1,075 s each on 16 vCPUs (AMD EPYC, Intel Xeon).", "convergence of saddles, with the descents to their ends, by B3LYP-D4 in C-PCM water, in PySCF, 5 runs (22 atoms): 384 to 1,294 s each on 8 vCPUs (AMD EPYC, Intel Xeon).", "relaxation of the lowest candidates by B3LYP-D4 in C-PCM water, in PySCF, 5 runs (22 atoms): 41 to 549 s each on 8 vCPUs (AMD EPYC, Intel Xeon).", "vibrations by B3LYP-D4 in C-PCM water, in PySCF, 8 runs (13 to 22 atoms): 135 to 738 s each on 16 vCPUs (AMD EPYC, Intel Xeon).", "def2-TZVPD single points in PySCF, in four functionals in SMD water, and in ωB97M-V also in C-PCM and a vacuum, 14 runs (2 to 22 atoms): 11 to 762 s each on 4 vCPUs (AMD EPYC).", "relaxation of the lowest candidates by B3LYP-D4 in C-PCM water, in PySCF, 5 runs (2 to 13 atoms): 12 to 197 s each on 4 vCPUs (AMD EPYC, Intel Xeon).", "vibrations by B3LYP-D4 in C-PCM water, in PySCF, 4 runs (2 to 10 atoms): 7 to 152 s each on 4 vCPUs (AMD EPYC, Intel Xeon).", "search by a learned potential (OrbMol-v2) plus a model of solvation, 3 runs (2 to 10 atoms): 11 to 236 s each on 4 vCPUs (AMD EPYC)."]}